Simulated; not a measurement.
{"formula": "MgSnSb2", "space_group": "I-42d", "property": "point defect", "of": {"defect": "Sn vacancy"}, "method": {"name": "HSE06 supercell at one k-point, with the atoms held where r²SCAN+rVV10 left them after a search in PBEsol, and corrected for its size", "program": "VASP 6.6.1, with our DFT code for the band gap and the permittivities, and pydefect 0.10.1 for the correction", "known_error": "This sort of defect wasn't checked systematically, but donors' levels deeper than 0.1 eV were 0.3 eV from measured ones on average, and anion vacancies' 0.5 eV."}, "notes": ["Charges from +2 to −4 were calculated, in a supercell of 48 atoms whose images lie 12.2 Å apart. There, at one mean-value k-point, away from Γ, VASP relaxed 47 defect structures with PBEsol, and then, with r²SCAN+rVV10, the best at each charge that the defect held. A relaxation stops, often at its first step in the second functional, once it is predicted to gain under 4 meV more in the first or 8 meV in the second, and that gain is counted. One that runs out of steps may have up to 50 meV left. The size correction (after Kumagai and Oba) uses a static permittivity of 13.3 to 14.1 by axis.", "The remaining notes are on the crystal's structure and ground state.", "Without spin–orbit coupling, a narrow gap in r²SCAN+rVV10 of a compound of Sb, Te, Hg or Tl can be too wide as well as too narrow.", "With spin–orbit coupling a gap in r²SCAN+rVV10 is usually too narrow, so it needn't be nearer the real one than the gap without."], "caution": "Some of these results are doubtful; see the notes after them.", "values": {"host_band_gap_eV": 1.02, "stable_charges": [2, 0], "further_charges_may_be_stable": true, "transition_levels": [{"charges": "+2/0", "above_valence_band_eV": 0.1, "below_conduction_band_eV": 0.93}]}, "structure": {"cell": {"a": 6.538, "c": 12.842}, "sites": [["Mg", "4a", 0, 0, 0], ["Sn", "4b", 0, 0, 0.5], ["Sb", "8d", 0.249, 0.25, 0.125]], "relaxed_in": "r²SCAN+rVV10", "starting_structure": "a calculated one, made by putting other elements into a structure from the Materials Project or the Crystallography Open Database and relaxing it with the learned potential PET-OMat"}, "ground_state": {"method": "r²SCAN+rVV10", "program": "our DFT code", "energy_above_hull_meV_per_atom": 22, "magnetic_order": "none"}, "notes_on_the_results": {"notes": ["VASP then ran HSE06 on six of the defect's structures and on the perfect cell, with the atoms held. Those are the states that were stable in r²SCAN or might become so, and the hybrid hasn't tested any other charge. The valence-band top is the perfect cell's highest level, moved by r²SCAN's step from its k-point to the true top, and the gap of 1.0 eV is HSE06's by our DFT code. These values leave out spin–orbit coupling, which narrows the ground state's gap by 0.18 eV.", "As the Fermi level rises through the gap, the defect's charge goes from +2 to 0. (+2/0) lies 0.10 eV above the valence-band top and 0.93 eV below the conduction-band bottom. It takes more than one electron at once, but there the charge +1 lies 0.04 eV higher, so near that a negative U isn't shown. No negative state was found to be stable in the gap (though the crossing (0/−2) lies only 0.12 eV inside the conduction band).", "Counting from the valence-band top, the study from r²SCAN+rVV10's energies, in the same gap, has (0/−2) at 0.94 eV.", "At a charge of 0, one Sb atom nearby moves 2.5 Å, into the empty site, and then has 3 Sb at 2.85 to 2.87 Å. At a charge of +2, one Sb atom nearby moves 2.4 Å, into the empty site, and then has 3 Sb at 2.84 Å.", "At a charge of −2 or above, the vacancy's holes can bond the anions around it in many ways. So further starting structures brought those anions together, or moved one towards the empty site. The most promising new structures, if any, were also relaxed in r²SCAN+rVV10, and count where it finds them clearly lower. A still lower one isn't ruled out. That near the valence-band top, and at so high a charge, (+2/0) may not lie in the gap at all, given the error of the correction for the cell's size.", "At a charge of 0 and +2 it has in effect become Sb on Sn's site beside a vacancy of Sb. No barrier to that change was calculated, so a plain vacancy may persist, with other levels. Only the nearest neighbours are listed, so longer bonds may be left out.", "The study in r²SCAN has these doubts, which the hybrid hasn't tested. With the Fermi level at the conduction-band bottom, Mg on Sn's site and a distant vacancy of Mg together cost 1.1 eV less, so there this vacancy may turn into such a pair."]}, "run_times": {"this_property": ["Our DFT code, r²SCAN single point, 2 runs (8 atoms): 6 s (32 k-points) and 10 s (147 k-points) on 4 vCPUs.", "Our DFT code, r²SCAN single point with band energies, 3 runs (8 atoms, 75 k-points): from 5 s (bands at 4 k-points) to 23 s (bands at 61 k-points) on 4 vCPUs, summing to 37 s.", "Our DFT code, HSE06 single point with band energies (8 atoms, 75 k-points, bands at 2 k-points): 45 s on 16 vCPUs (AMD EPYC).", "Our DFT code, r²SCAN DFPT Γ-point phonons, permittivity and Born charges with their ground state (8 atoms, 75 k-points, further k-points of its own for the field's response): 1.9 min on 4 vCPUs (AMD EPYC 9R45).", "pydefect, finite-size charge corrections, 48 runs: 2 to 3 s each on 4 vCPUs, summing to 1.9 min.", "Its runs, timed or not, include those on the perfect crystal, and the semilocal search for the defect's structures."]}}